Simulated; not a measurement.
{"formula": "Sc2RhCu", "space_group": "Pmma", "property": "Bader charges", "method": {"name": "r²SCAN, with Bader's analysis of the density", "program": "our DFT code", "known_error": "In our tests on over 100 crystals, our DFT code's and VASP's mean charges of an element differed by 0.01 e in the median, and by about 0.3 e at most, in perchlorates, where our DFT code's match a calculation with all the electrons."}, "notes": ["A Bader charge is not an oxidation state: in a salt it's usually smaller, and in an alloy it also counts how the atoms share the space.", "Our own script averages the atoms' charges, and gives any maximum of the density on a bond between two like atoms of a non-metal or metalloid to those atoms.", "Electrons between the atoms, as in an electride, count as an atom's unless the density has a maximum there."], "caution": "The crystal's structure or ground state is in some doubt; see the notes after the results.", "values": {"mean_charges_e": {"Sc": 1.54, "Rh": -1.75, "Cu": -1.33}, "mean_basin_volumes_Å3": {"Sc": 10.8, "Rh": 24.2, "Cu": 21.3}}, "structure": {"cell": {"a": 4.564, "b": 3.198, "c": 9.197}, "sites": [["Sc", "2e", 0.25, 0, 0.121], ["Sc", "2e", 0.25, 0, 0.6258], ["Rh", "2f", 0.25, 0.5, 0.8719], ["Cu", "2f", 0.25, 0.5, 0.3644]], "relaxed_in": "r²SCAN", "starting_structure": "a calculated one from the Alexandria database"}, "ground_state": {"method": "r²SCAN", "program": "our DFT code", "energy_above_hull_meV_per_atom": 1, "magnetic_order": "none"}, "notes_on_the_results": {"notes": ["The remaining notes are on the crystal's structure and ground state.", "Learned potentials relaxed some other structures of this formula and put them higher, and DFT didn't calculate them, so one may still be lower."]}, "run_times": {"this_property": ["Our DFT code, r²SCAN single point with Bader charges (8 atoms, 640 k-points): 32 s on 4 vCPUs (AMD EPYC)."]}}